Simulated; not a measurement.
{"formula": "Tl3IBrF", "space_group": "P2_1/m", "property": "band gap", "method": {"name": "HSE06, without phonons or spin–orbit coupling, but for the values that name the coupling", "program": "dft", "known_error": "In our tests on ten halides of Tl or Pb, HSE06 without spin–orbit coupling missed the measured gap by 0.3 eV on average, either way."}, "notes": ["HSE06's band edges were sought on its k-mesh, at points where the ground state's bands lie at or near their edges, and where its own levels pointed to a narrower gap. So a place that symmetry doesn't fix is usually taken from those bands, and is only rough.", "The change that spin–orbit coupling makes to the gap is from HSE06 made self-consistent with it.", "In our tests on five halides of Tl or Pb, HSE06's gap with the coupling was 0.4 to 1.0 eV narrower than the measured one.", "Coordinates of k are in the reciprocal axes of the conventional cell."], "values": {"band_gap_eV": 3.21, "gap_type": "indirect", "valence_top_at": "Γ", "conduction_bottom_at": "near k = (0.1, 0, −0.46)", "least_direct_gap_eV": 3.28, "least_direct_gap_at": "near k = (0, 0.4, 0)", "band_gap_with_spin_orbit_eV": 2.93, "least_direct_gap_with_spin_orbit_eV": 3.02}, "structure": {"cell": {"a": 8.296, "b": 4.797, "c": 9.69, "beta": 105.47}, "sites": [["Tl", "2e", 0.0204, 0.25, 0.367], ["Tl", "2e", 0.4624, 0.25, 0.2682], ["Tl", "2e", 0.8103, 0.25, 0.9447], ["I", "2e", 0.2725, 0.25, 0.8094], ["Br", "2e", 0.702, 0.25, 0.5746], ["F", "2e", 0.0815, 0.25, 0.1305]], "relaxed_in": "r²SCAN+rVV10", "starting_structure": "a calculated one from the Alexandria database"}, "ground_state": {"method": "r²SCAN+rVV10", "program": "dft", "energy_above_hull_meV_per_atom": 11, "band_gap_eV": 2.87, "band_gap_with_spin_orbit_eV": 2.6, "magnetic_order": "none"}, "run_times": {"this_property": ["HSE06 single point with band energies, 2 runs (12 atoms): 19 s (12 k-points, bands at 2 k-points) and 65 s (45 k-points, bands at 12 k-points) on 16 vCPUs (Intel Xeon).", "HSE06+SOC single point with band energies (12 atoms, 12 k-points, bands at 2 k-points): 71 s on 32 vCPUs (Intel Xeon).", "Together these used 60 vCPU-minutes."]}}